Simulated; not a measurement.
{"formula": "KBiIF3", "space_group": "C2/m", "property": "band gap", "method": {"name": "HSE06, without phonons or spin–orbit coupling, but for the values that name the coupling", "program": "dft", "known_error": "In our tests on 56 compounds of Tl, Pb or Bi, HSE06 without spin–orbit coupling missed the measured gap by 0.5 eV on average, and was usually too wide."}, "notes": ["HSE06's band edges were sought on its k-mesh, at points where the ground state's bands lie at or near their edges, and where its own levels pointed to a narrower gap. So a place that symmetry doesn't fix is usually taken from those bands, and is only rough.", "The change that spin–orbit coupling makes to the gap is from HSE06 made self-consistent with it.", "In our tests on 16 gaps under 4 eV, HSE06 with the coupling was 0.2 eV narrower than measured on average, and it can be 1 eV narrower in an ionic crystal.", "Coordinates of k are in the reciprocal axes of the conventional cell."], "structure": {"cell": {"a": 14.878, "b": 4.213, "c": 9.54, "beta": 114.3}, "sites": [["K", "4i", 0.1672, 0, 0.1127], ["Bi", "4i", 0.4822, 0, 0.2778], ["I", "4i", 0.1486, 0, 0.5723], ["F", "4i", 0.0263, 0, 0.8173], ["F", "4i", 0.3468, 0, 0.0814], ["F", "4i", 0.4201, 0, 0.8287]], "relaxed_in": "r²SCAN", "starting_structure": "a calculated one from the Alexandria database"}, "values": {"band_gap_eV": 3.92, "gap_type": "indirect", "valence_top_at": "zone-boundary point k = (1, 0, 0)", "conduction_bottom_at": "near k = (0.02, 0.31, 0.01)", "least_direct_gap_eV": 4.02, "least_direct_gap_at": "zone-boundary point k = (1, 0, 0)", "band_gap_with_spin_orbit_eV": 2.99, "least_direct_gap_with_spin_orbit_eV": 3.13}, "ground_state": {"method": "r²SCAN", "program": "dft", "energy_above_hull_meV_per_atom": 23, "band_gap_eV": 3.44, "band_gap_with_spin_orbit_eV": 2.51, "magnetic_order": "none"}, "run_times": {"this_property": ["HSE06 single point with band energies, 2 runs (12 atoms): 7 s (16 k-points, bands at 2 k-points) and 21 s (24 k-points, bands at 11 k-points) on 16 vCPUs.", "HSE06+SOC single point with band energies (12 atoms, 16 k-points, bands at 2 k-points): 2.9 min on 16 vCPUs (Intel Xeon).", "Together these used 54 vCPU-minutes."]}}